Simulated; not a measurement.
{"formula": "Sr2Sb2O2Se3", "space_group": "C2/m", "property": "effective masses", "method": {"name": "r²SCAN without spin–orbit coupling or phonons, as the bare bands' conductivity masses, averaged over each edge's carriers at 300 K", "program": "The DFT code and BoltzTraP2 26.3.1", "known_error": "In our tests against HSE06 with spin–orbit coupling, r²SCAN's mean masses were 8% off for the electrons of 12 semiconductors and 13% off for the holes of nine, which were mostly too light."}, "notes": ["A carrier's mass is the harmonic mean over directions.", "The distance to the next band is the least at one k-point, among the states within 0.1 eV of the edge.", "Spin–orbit coupling on its heavy atoms can change the masses markedly.", "Coordinates of k are in the reciprocal axes of the conventional cell.", "The remaining notes are on the crystal's structure and ground state.", "A measured crystal that otherwise matches it is reported with a distortion to a lower symmetry, which the calculated one lacks."], "caution": "The crystal's structure or ground state is in some doubt; see the notes after the results.", "structure": {"cell": {"a": 13.393, "b": 4.036, "c": 9.559, "beta": 123.41}, "sites": [["Sr", "4i", 0.1022, 0, 0.3938], ["Sb", "4i", 0.3082, 0, 0.8553], ["O", "4i", 0.3137, 0, 0.6547], ["Se", "2a", 0, 0, 0], ["Se", "4i", 0.3686, 0, 0.2966]], "relaxed_in": "r²SCAN", "starting_structure": "a measured one from the Crystallography Open Database"}, "values": {"electron_mass_mₑ": 0.33, "electron_masses_by_direction_mₑ": {"along b": 0.16, "at 16° from the normal to the bc plane": 0.39, "at 16° from c": 5.4}, "electron_density_of_states_mass_mₑ": 0.68, "effective_density_of_conduction_states_at_300_K_per_cm3": 1.4e+19, "conduction_bottom_at": "Γ", "distance_to_the_next_conduction_band_eV": 0.62, "hole_mass_mₑ": 0.37, "hole_masses_by_direction_mₑ": {"at 13° from the normal to the bc plane": 0.18, "along b": 0.49, "at 13° from c": 1.6}, "hole_density_of_states_mass_mₑ": 0.53, "effective_density_of_valence_states_at_300_K_per_cm3": 9.7e+18, "valence_top_at": "zone-boundary point k = (1, 0, 0)", "distance_to_the_next_valence_band_eV": 1.71}, "ground_state": {"method": "r²SCAN", "program": "dft", "energy_above_hull_meV_per_atom": 0, "magnetic_order": "none"}, "notes_on_the_results": {"notes": ["The remaining notes are on the crystal's structure and ground state.", "The crystal's relaxation began in space group P2_1/c with 18 atoms in the primitive cell, and ended within 0.03 Å of the higher symmetry of space group C2/m.", "Without spin–orbit coupling, a narrow gap in r²SCAN of a compound of Sb, Te, Hg or Tl can be too wide as well as too narrow."]}, "run_times": {"this_property": ["r²SCAN single point with band energies, 2 runs (9 atoms, 108 k-points): 13 s (bands at 52 k-points) and 18 s (bands at 69 k-points) on 4 vCPUs (AMD EPYC).", "r²SCAN single point with band energies, 4 runs (9 atoms, 108 k-points): from 9 s to 11 s (both of those: bands at 320 k-points) on 16 vCPUs (AMD EPYC), summing to 40 s.", "BoltzTraP2, band interpolation and Boltzmann transport (9 atoms, 2 bands, 634 irreducible k-points): 26 s on 4 vCPUs (AMD EPYC).", "Together these used 14 vCPU-minutes."]}}